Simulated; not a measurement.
{"formula": "LuNi4Au", "space_group": "F-43m", "property": "orbital make-up of the electronic states", "method": {"name": "r²SCAN, with Löwdin's projections of the states", "program": "our DFT code", "known_error": "In our tests on 61 crystals, our DFT code and VASP agreed within 0.05 eV on a centre and 1 point on a share nine times in ten, but another choice of orbitals often changes a share by 10 to 60% of itself, and typically moves a centre by 0.1 eV, or by 0.3 for an early metal's d and 0.7 for a metal's p."}, "notes": ["Our DFT code projects the states on free atoms' orbitals, made orthogonal by Löwdin's method, and our own script averages over energy, so counts and shares are approximate.", "A shell's centre is the mean energy of the middle 80% of its filled states, over all its element's atoms, and its marks are the means around their 10% and 90% points. Its count includes its share of the bonds, so a formally empty shell has one too.", "Energies are from the Fermi level, and states are counted down to −12 eV, or −17 for Lu 5d. A shell may have gaps between its marks, so its centre is a mean and needn't be a level. Weight in a distant band can pull a mark far out, and the centre too.", "Densities of states are of both spins, and are converged to about 5%, except beside narrow peaks and in dips. Those at the Fermi level are averaged over about 0.1 eV, so beside a steep edge they take in its tail.", "The rest of the states lies in shells that aren't named, such as most elements' outer s, or in no orbital, as between the atoms. Most metals' empty p shells aren't projected on, so their neighbours' counts and shares take in part of that weight.", "The d shell of Lu is wide enough to take in part of the neighbours' states, so its weight in the filled states and at the Fermi level can be too high.", "r²SCAN puts Lu's filled 4f levels too high, so their centre is too shallow.", "These states are calculated without spin–orbit coupling, which would split Au 5d and Lu 4f."], "caution": "The crystal's structure or ground state is in some doubt; see the notes after the results.", "values": {"filled_shells": {"Lu 5d": {"electrons_per_atom": 2.6, "centre_eV": -2.9, "lower_mark_eV": -5.7, "upper_mark_eV": -0.6}, "Lu 4f": {"electrons_per_atom": 14.0, "centre_eV": -4.0, "lower_mark_eV": -4.1, "upper_mark_eV": -3.9}, "Ni 3d": {"electrons_per_atom": 8.9, "centre_eV": -1.65, "lower_mark_eV": -3.4, "upper_mark_eV": -0.4}, "Au 5d": {"electrons_per_atom": 9.6, "centre_eV": -4.79, "lower_mark_eV": -5.6, "upper_mark_eV": -2.2}}, "states_at_the_fermi_level_per_eV_per_atom": 0.86, "mean_states_per_eV_per_atom_in_ranges_from_the_fermi_level": {"−1.5 to 0 eV": 2.14, "−0.3 to 0 eV": 1.27, "0 to 0.3 eV": 0.5, "0 to 1.5 eV": 0.47}, "shares_at_the_fermi_level_percent": {"Ni 3d": 78, "Lu 5d": 9, "Au 5d": 2, "the rest": 10}, "states_at_the_fermi_level_per_eV_per_atom_of_its_element": {"Lu 5d": 0.48, "Lu 4f": 0.007, "Ni 3d": 1.0, "Au 5d": 0.093}}, "structure": {"cell": {"a": 6.855}, "sites": [["Lu", "4a", 0, 0, 0], ["Ni", "16e", 0.6242, 0.6242, 0.6242], ["Au", "4c", 0.25, 0.25, 0.25]], "relaxed_in": "r²SCAN", "starting_structure": "a calculated one from the Materials Project"}, "ground_state": {"method": "r²SCAN", "program": "our DFT code", "energy_above_hull_meV_per_atom": 4, "magnetic_order": "ferromagnetic"}, "notes_on_the_results": {"notes": ["Within 1.5 eV of the Fermi level the density of states, per eV and atom and averaged over about 0.1 eV, is highest (3.55) at −0.90 eV. It stays above half of that from −1.43 to −0.28 eV. Within 1.5 eV of the Fermi level it is lowest (0.42) at +0.40 eV.", "The remaining notes are on the crystal's structure and ground state.", "DFT often gives a metal weak moments that the real one lacks, so this one's may not be real."]}, "run_times": {"this_property": ["Our DFT code, r²SCAN single point with density of states (6 atoms, 9×9×9 k-mesh, 17×17×17 k-mesh for the density of states, spin-polarised): 88 s on 4 vCPUs (AMD EPYC)."]}}